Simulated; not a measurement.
{"formula": "CaScIrO6", "space_group": "P-31c", "property": "band gap", "method": {"name": "HSE06, without phonons or spin–orbit coupling", "program": "dft", "known_error": "In our one test on a magnet of a 4d or 5d metal HSE06's gap was about 2 eV wider than the measured one, and in 44 magnetic insulators of 3d metals it missed by 0.7 eV on average."}, "notes": ["The least direct gap is taken within one spin.", "HSE06 with spin–orbit coupling isn't set up here for magnets.", "Spin–orbit coupling, which is left out, may change this gap.", "An atomic sphere holds only a third to three quarters of a 4d or 5d ion's spin.", "The remaining notes are on the crystal's structure and ground state.", "Without a U, r²SCAN can turn an insulating oxide or halide with moments into a metal.", "The magnetic orders were compared without spin–orbit coupling, which is strong on Ir, and can change which is lowest.", "r²SCAN can give a metal moments that are too large, or that the real one lacks, and can choose the wrong order."], "caution": "Some of these results are doubtful; see the notes after them.", "structure": {"cell": {"a": 5.27, "c": 9.759}, "sites": [["Ca", "2b", 0, 0, 0], ["Sc", "2c", "1/3", "2/3", 0.25], ["Ir", "2d", "2/3", "1/3", 0.25], ["O", "12i", 0.0279, 0.3771, 0.6409]], "relaxed_in": "r²SCAN", "starting_structure": "a calculated one from the Alexandria database"}, "values": {"band_gap_eV": 0.21, "gap_type": "indirect", "valence_top_at": "M", "conduction_bottom_at": "Γ", "least_direct_gap_eV": 0.39, "least_direct_gap_at": "Γ", "band_gap_with_spin_orbit_eV": null, "sizes_of_the_largest_moments_within_atomic_spheres_μB": {"Ir": 0.8, "O": 0.12}}, "ground_state": {"method": "r²SCAN", "program": "dft", "energy_above_hull_meV_per_atom": 92, "band_gap_eV": 0.0, "band_gap_with_spin_orbit_eV": 0.0, "magnetic_order": "ferromagnetic"}, "notes_on_the_results": {"notes": ["Both edges belong to the majority spin.", "HSE06 can hold up moments and open a false gap in a compound of a 4d or 5d metal that is really a metal, as many ruthenates and molybdates are.", "The remaining notes are on the crystal's structure and ground state.", "The Ir ions lie on a symmetry axis and, by a rough count from the net moment, may have their d level partly filled. Uniform strains that split it led to no clearly lower state, but no run started from a Jahn–Teller distortion that alternates from ion to ion. So r²SCAN could have missed a gap that needs such a distortion, or an order of the orbitals or charges."]}, "run_times": {"this_property": ["HSE06 single point with band energies, 3 runs (18 atoms, 75 k-points, spin-polarised): from 69 s (bands at 3 k-points) to 1.8 min (bands at 8 k-points) on 16 vCPUs (AMD EPYC), summing to 4.4 min.", "PBEsol+U single point, 6 runs (18 atoms, 12 k-points, spin-polarised): 7 to 12 s each on 4 vCPUs (AMD EPYC), summing to 57 s.", "PBEsol+U search for the lowest filling of the orbitals (18 atoms, 12 k-points, spin-polarised, light settings): 2.1 min on 4 vCPUs (AMD EPYC).", "Together these used 83 vCPU-minutes."]}}